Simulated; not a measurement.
{"series": "Core levels after adsorption of HCl on metals with adsorbed O", "what_changes": "the metal, with its usual cover of O", "about": "These values are gathered from the members' own records, and the series may have further members that aren't given here. A pair of members is compared in the methods that have both. The methods disagree on it if two put it in opposite orders, each by more than any stated margin, and it's otherwise too close to tell if one is within that margin. Signs are counted likewise. A percentage is null where the mean size is within the margin. Agreement between methods doesn't show that they're right.", "quantities": [{"quantity": "Cl 2p3/2 binding energy from the Fermi level, in eV", "methods_and_checks": ["Plane-wave PAW DFT in VASP 6.6.1, as the difference of total energies with and without a core hole, corrected on a surface for the hole's periodic images. Each functional takes the same structure, which r²SCAN+rVV10 in our DFT code relaxed, mostly from a learned potential's proposal. Each element's binding energies are tied to one measured line, so the functionals' agreement on their size shows little, and it's their changes between members that test them. The runs have a frozen core, and on our test molecules r²SCAN's 2p shifts of Al, Si, P and S were on average 6 to 7% larger than all-electron PySCF's, by up to 0.6 eV, and some metals' were off by as large a share or more. A small shift whose initial- and final-state parts nearly cancel can be off by a larger one. A member with unlike atoms of an element gives the sort that its note names. Unless the quantity names an element, that atom can be of another element from one member to the next, as the one that binds comes first. Outside metals each face has its own zero, its vacuum level, so a change of binding energy between faces includes that of their potentials, and spectra wouldn't show it as it stands. Members can differ in their site and coverage, and their own records have the known errors."], "members": [{"member": "Ru(0001), with a quarter layer of O in hcp hollows (2×2)", "note": "2p3/2 of Cl in HCl, bonded to H, and to Ru of the surface", "r²SCAN": 200.36, "RPBE": 200.35, "PBEsol": 200.26}, {"member": "Ir(111), with a quarter layer of O in fcc hollows (2×2)", "note": "2p3/2 of Cl in HCl, bonded to H, and to Ir of the surface", "r²SCAN": 200.17, "RPBE": 200.2, "PBEsol": 200.12}], "agreement": {"margin": 0.1, "all methods": {"on_each_member's_sign": {"agree": 2, "disagree": 0}, "on_each_pair's_order": {"agree": 1, "disagree": 0}}, "RPBE against r²SCAN": {"on_each_member's_sign": {"agree": 2, "disagree": 0}, "on_each_pair's_order": {"agree": 1, "disagree": 0}, "mean_difference": 0.01, "mean_absolute_difference_as_percent_of_the_mean_size": 0.0, "mean_absolute_difference_in_changes_between_members_as_percent_of_their_mean_size": 21.1}, "PBEsol against r²SCAN": {"on_each_member's_sign": {"agree": 2, "disagree": 0}, "on_each_pair's_order": {"agree": 1, "disagree": 0}, "mean_difference": -0.075, "mean_absolute_difference_as_percent_of_the_mean_size": 0.0, "mean_absolute_difference_in_changes_between_members_as_percent_of_their_mean_size": 26.3}}}, {"quantity": "shift from free HCl's Cl bonded to H, in eV", "methods_and_checks": ["Plane-wave PAW DFT in VASP 6.6.1, as the difference of total energies with and without a core hole, corrected on a surface for the hole's periodic images. Each functional takes the same structure, which r²SCAN+rVV10 in our DFT code relaxed, mostly from a learned potential's proposal. Each element's binding energies are tied to one measured line, so the functionals' agreement on their size shows little, and it's their changes between members that test them. The runs have a frozen core, and on our test molecules r²SCAN's 2p shifts of Al, Si, P and S were on average 6 to 7% larger than all-electron PySCF's, by up to 0.6 eV, and some metals' were off by as large a share or more. A small shift whose initial- and final-state parts nearly cancel can be off by a larger one. A member with unlike atoms of an element gives the sort that its note names. Unless the quantity names an element, that atom can be of another element from one member to the next, as the one that binds comes first. Outside metals each face has its own zero, its vacuum level, so a change of binding energy between faces includes that of their potentials, and spectra wouldn't show it as it stands. Members can differ in their site and coverage, and their own records have the known errors."], "members": [{"member": "Ru(0001), with a quarter layer of O in hcp hollows (2×2)", "note": "2p3/2 of Cl in HCl, bonded to H, and to Ru of the surface; counted from free HCl's Cl bonded to H", "r²SCAN": -1.82, "RPBE": -2.01, "PBEsol": -1.83}, {"member": "Ir(111), with a quarter layer of O in fcc hollows (2×2)", "note": "2p3/2 of Cl in HCl, bonded to H, and to Ir of the surface; counted from free HCl's Cl bonded to H", "r²SCAN": -1.5, "RPBE": -1.72, "PBEsol": -1.54}], "agreement": {"margin": 0.1, "all methods": {"on_each_member's_sign": {"agree": 2, "disagree": 0}, "on_each_pair's_order": {"agree": 1, "disagree": 0}}, "RPBE against r²SCAN": {"on_each_member's_sign": {"agree": 2, "disagree": 0}, "on_each_pair's_order": {"agree": 1, "disagree": 0}, "mean_difference": -0.205, "mean_absolute_difference_as_percent_of_the_mean_size": 12.3, "mean_absolute_difference_in_changes_between_members_as_percent_of_their_mean_size": 9.4}, "PBEsol against r²SCAN": {"on_each_member's_sign": {"agree": 2, "disagree": 0}, "on_each_pair's_order": {"agree": 1, "disagree": 0}, "mean_difference": -0.025, "mean_absolute_difference_as_percent_of_the_mean_size": 1.5, "mean_absolute_difference_in_changes_between_members_as_percent_of_their_mean_size": 9.4}}}, {"quantity": "shift from the substrate's own line, of a surface atom that the species has changed, in eV", "methods_and_checks": ["Plane-wave PAW DFT in VASP 6.6.1, as the difference of total energies with and without a core hole, corrected on a surface for the hole's periodic images. Each functional takes the same structure, which r²SCAN+rVV10 in our DFT code relaxed, mostly from a learned potential's proposal. Each element's binding energies are tied to one measured line, so the functionals' agreement on their size shows little, and it's their changes between members that test them. The runs have a frozen core, and on our test molecules r²SCAN's 2p shifts of Al, Si, P and S were on average 6 to 7% larger than all-electron PySCF's, by up to 0.6 eV, and some metals' were off by as large a share or more. A small shift whose initial- and final-state parts nearly cancel can be off by a larger one. A member with unlike atoms of an element gives the sort that its note names. Unless the quantity names an element, that atom can be of another element from one member to the next, as the one that binds comes first. Outside metals each face has its own zero, its vacuum level, so a change of binding energy between faces includes that of their potentials, and spectra wouldn't show it as it stands. Members can differ in their site and coverage, and their own records have the known errors."], "members": [{"member": "Ru(0001), with a quarter layer of O in hcp hollows (2×2)", "note": "3d5/2 of surface Ru bonded to 9 Ru, and to Cl of the species", "r²SCAN": -0.39, "RPBE": -0.36, "PBEsol": -0.33}, {"member": "Ir(111), with a quarter layer of O in fcc hollows (2×2)", "note": "4f7/2 of surface Ir bonded to 9 Ir, and to Cl of the species", "r²SCAN": -0.47, "RPBE": -0.47, "PBEsol": -0.44}], "agreement": {"margin": 0.1, "all methods": {"on_each_member's_sign": {"agree": 2, "disagree": 0}, "on_each_pair's_order": {"agree": 0, "disagree": 0, "too_close_to_tell": 1}}, "RPBE against r²SCAN": {"on_each_member's_sign": {"agree": 2, "disagree": 0}, "on_each_pair's_order": {"agree": 0, "disagree": 0, "too_close_to_tell": 1}, "mean_difference": 0.015, "mean_absolute_difference_as_percent_of_the_mean_size": 3.5, "mean_absolute_difference_in_changes_between_members_as_percent_of_their_mean_size": null}, "PBEsol against r²SCAN": {"on_each_member's_sign": {"agree": 2, "disagree": 0}, "on_each_pair's_order": {"agree": 0, "disagree": 0, "too_close_to_tell": 1}, "mean_difference": 0.045, "mean_absolute_difference_as_percent_of_the_mean_size": 10.5, "mean_absolute_difference_in_changes_between_members_as_percent_of_their_mean_size": null}}}]}